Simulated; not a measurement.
{"formula": "C14H9Cl3N2", "space_group": "P-1", "property": "relaxed structure and formation energy", "method": {"name": "r²SCAN+rVV10", "program": "dft", "known_error": "On molecular and organic crystals with hydrogen in our tests, none with a Hubbard U, it put 14 formation energies 0.1 eV per atom below their measured enthalpies, and made volumes 5% too small, on average. Its competing phases and elements may have used any of our builds. Put on one zero, their energies agreed within 0.13 meV per atom in nine of ten, but about one magnetic run in fifty ended in another state."}, "notes": ["A learned potential took the relaxation's first steps, and DFT finished it. No distortion of lower symmetry was looked for, except any that an order of spins or orbitals brings, so the crystal may be unstable against one.", "The hull is built from a list of measured and predicted phases of these elements, in the same method. Most of those were relaxed by a learned potential and then loosely by DFT, which in a few left the potential's cell as it was.", "The formation energy leaves out zero-point energy, which matters with so much hydrogen.", "The cohesive energy is relative to free atoms, and not to free molecules.", "An organic compound can lie far above the hull and still keep, since its bonds change only over high barriers.", "The groups are judged by their atoms' distances, and leave out bonds to metals.", "A label such as C1 counts that element's sites, in the structure's order.", "The formation energy is relative to graphite, H₂ molecules, N₂ molecules and Cl₂ molecules.", "Our list of phases has no other structure of this formula, so none was compared.", "In a crystal of molecules, the gap in r²SCAN+rVV10 was typically 35 to 45% narrower than by G₀W₀ in our tests."], "structure": {"cell": {"a": 6.38, "b": 7.896, "c": 13.692, "alpha": 105.86, "beta": 93.66, "gamma": 108.61}, "sites": [["C", "2i", 0.0472, 0.2083, 0.1061], ["C", "2i", 0.0551, 0.724, 0.0723], ["C", "2i", 0.168, 0.2996, 0.9628], ["C", "2i", 0.1701, 0.3727, 0.8253], ["C", "2i", 0.1751, 0.8163, 0.9287], ["C", "2i", 0.222, 0.2657, 0.0541], ["C", "2i", 0.2298, 0.7822, 0.0197], ["C", "2i", 0.2423, 0.6861, 0.2294], ["C", "2i", 0.2482, 0.9543, 0.3827], ["C", "2i", 0.3124, 0.8406, 0.6253], ["C", "2i", 0.3572, 0.8788, 0.3063], ["C", "2i", 0.3557, 0.1298, 0.4547], ["C", "2i", 0.424, 0.7702, 0.5497], ["C", "2i", 0.4235, 0.0163, 0.6973], ["H", "2i", 0.0776, 0.8744, 0.387], ["H", "2i", 0.1414, 0.7599, 0.6278], ["H", "2i", 0.1832, 0.5809, 0.2685], ["H", "2i", 0.3035, 0.8608, 0.8837], ["H", "2i", 0.2725, 0.1874, 0.5148], ["H", "2i", 0.3583, 0.6463, 0.1805], ["H", "2i", 0.3369, 0.0726, 0.7565], ["H", "2i", 0.3925, 0.287, 0.084], ["H", "2i", 0.3999, 0.7972, 0.047], ["N", "2i", 0.0491, 0.6749, 0.1617], ["N", "2i", 0.3061, 0.3597, 0.8961], ["Cl", "2i", 0.1104, 0.1659, 0.221], ["Cl", "2i", 0.2581, 0.4525, 0.7257], ["Cl", "2i", 0.2834, 0.5546, 0.4568]], "relaxed_in": "r²SCAN+rVV10", "before_relaxation": {"source": "a measured one from the Crystallography Open Database", "space_group": "P-1", "cell": {"a": 6.512, "b": 8.17, "c": 13.856, "alpha": 106.72, "beta": 93.01, "gamma": 108.91}, "sites": [["C", "2i", 0.0489, 0.2149, 0.1016], ["C", "2i", 0.0543, 0.7257, 0.0745], ["C", "2i", 0.164, 0.3013, 0.9598], ["C", "2i", 0.1654, 0.3682, 0.824], ["C", "2i", 0.1692, 0.8125, 0.9323], ["C", "2i", 0.2185, 0.2714, 0.0502], ["C", "2i", 0.2239, 0.7829, 0.022], ["C", "2i", 0.2403, 0.6948, 0.2305], ["C", "2i", 0.2512, 0.9612, 0.3813], ["C", "2i", 0.3202, 0.8439, 0.6265], ["C", "2i", 0.3554, 0.8854, 0.3061], ["C", "2i", 0.3592, 0.1331, 0.4523], ["C", "2i", 0.4272, 0.774, 0.5524], ["C", "2i", 0.431, 0.0161, 0.6978], ["H", "2i", 0.104, 0.894, 0.385], ["H", "2i", 0.173, 0.777, 0.63], ["H", "2i", 0.194, 0.612, 0.268], ["H", "2i", 0.28, 0.851, 0.893], ["H", "2i", 0.285, 0.185, 0.503], ["H", "2i", 0.343, 0.663, 0.189], ["H", "2i", 0.358, 0.067, 0.75], ["H", "2i", 0.366, 0.291, 0.076], ["H", "2i", 0.371, 0.802, 0.047], ["N", "2i", 0.0497, 0.6811, 0.1636], ["N", "2i", 0.3003, 0.3603, 0.8932], ["Cl", "2i", 0.111, 0.1772, 0.2157], ["Cl", "2i", 0.2497, 0.4426, 0.7243], ["Cl", "2i", 0.2866, 0.5623, 0.4598]]}}, "values": {"formation_energy_eV_per_atom": -0.04, "energy_above_hull_meV_per_atom": 308, "cohesive_energy_eV_per_atom": 5.13, "band_gap_eV": 3.65, "gap_is_direct": false, "least_direct_gap_eV": 3.68, "density_g_per_cm3": 1.67, "volume_Å3_per_atom": 11.07, "magnetic_order": "none", "covalent_groups_of_non_metals_per_formula_unit": {"C14H9Cl3N2": 1}, "dimensions_of_bonding": 0, "is_polar": false, "nearest_neighbours_Å": {"C–H": 1.08, "C–N": 1.31, "C–C": 1.38, "C–Cl": 1.71}, "neighbours": {"C1 and C13": "2 C at 1.38 to 1.40 Å (121 to 123° apart) and 1 Cl at 1.74 Å", "C2 and C3": "1 N at 1.38 Å and 2 C at 1.39 to 1.41 Å", "C4": "2 N at 1.31 and 1.36 Å (115° apart) and 1 Cl at 1.71 Å", "C5, C6, C7, C9, C10, C12 and C14": "1 H at 1.08 to 1.09 Å and 2 C at 1.38 to 1.40 Å (C–C–C 117 to 121°)", "C8": "2 H at 1.09 Å (108° apart), 1 N at 1.46 Å and 1 C at 1.51 Å (N–C–C 113°)", "C11": "3 C (1 at 1.39, 1 at 1.40 and 1 at 1.51 Å)", "H1, H2, H3, H4, H5, H6, H7, H8 and H9": "1 C at 1.08 to 1.09 Å", "N1": "3 C (1 at 1.36, 1 at 1.38 and 1 at 1.46 Å)", "N2": "2 C at 1.31 and 1.38 Å (104° apart)", "Cl1, Cl2 and Cl3": "1 C at 1.71 to 1.74 Å"}, "lowest_mixture_of_other_formulas": [{"formula": "C", "share_of_atoms": 0.5}, {"formula": "NH4Cl", "space_group": "P-43m", "share_of_atoms": 0.357, "formation_energy_eV_per_atom": -0.706, "structure_is_from": "the Materials Project"}, {"formula": "NH4(HCl)3Cl", "space_group": "R3c", "share_of_atoms": 0.143, "formation_energy_eV_per_atom": -0.674, "structure_is_by_analogy": true}], "energy_above_that_mixture_meV_per_atom": 308}, "measured": ["Measured at 295 K: a = 6.512 Å, b = 8.170 Å, c = 13.856 Å, α = 106.72°, β = 93.01° and γ = 108.91° (Acta Crystallographica C, 1999; COD 2008172). The relaxed volume is 5.9% smaller. In the measured cell, the relaxed fractional coordinates put every atom but H within 0.14 Å of its measured place, and every H within 0.25 Å. A measured place of H is often rough, above all where it was found with X-rays, which hardly see H and put it too near the atom that it is bonded to."], "notes_on_the_results": {"notes": ["Its volume ends 6% smaller than in the measured structure from which it began. The calculation leaves out thermal and zero-point expansion.", "The strongest bonds, judged by their lengths, form separate C₁₄H₉N₂Cl₃ groups, and the shortest contact between those is H–H at 2.37 Å. Between atoms other than H it is C–C at 3.34 Å.", "No moments survive from a start with parallel spins.", "The band gap is indirect, from the zone-boundary point k = (0.5, 0, 0) to a point near k = (−0.4, 0.4, 0.25). The least direct gap lies at the zone-boundary point k = (0, 0, 0.5). Here k is in the reciprocal axes of the conventional cell."]}, "run_times": {"relaxation_and_ground_state": ["The learned potential PET-MAD, first guess at the structure, which DFT may not use (56 atoms): 29 s on 4 vCPUs (Intel Xeon).", "r²SCAN+rVV10 single point (56 atoms, 18 k-points, spin-polarised): 9 s on 16 vCPUs (AMD EPYC).", "r²SCAN+rVV10 relaxation, 2 runs (56 atoms): 31 s (18 k-points, 13 steps) and 35 s (72 k-points, 2 steps) on 16 vCPUs.", "r²SCAN+rVV10 single point with band energies, 2 runs (56 atoms, 18 k-points): 16 s (bands at 45 k-points) and 18 s (bands at 88 k-points) on 16 vCPUs.", "Together these used 31 vCPU-minutes."]}}